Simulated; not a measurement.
{"material": "Fm-3m TiN(100) on I4/m Nb₂₁S₈(110)", "family": "joints between two conductors", "design": {"substrate": "Nb21S8", "film": "TiN", "fit": 1}, "method": "One abrupt interface between two stoichiometric slabs in vacuum, at 0 K, with the film strained to the substrate. Indices are on the axes of each space group's standard setting. Each crystal was relaxed beforehand in r²SCAN+rVV10 in VASP. The learned potential PET-MAD ranked its faces and endings, and with D3 chose the arrangement, and but for magnetic metals and some other magnets set the film's thinning and inner displacements and each slab's far face, which DFT holds as they are. r²SCAN+rVV10 in our DFT code (PAW, 480 eV, dipole correction) relaxed up to 6 Å on each side of the interface, and the same atoms of each slab alone, for up to three pairs of endings. The values are those of the pair with the highest work of separation less the cost of its two cuts, which is the potential's less what the bare slabs gain in DFT.", "check_against_measurements": {"summary": "The works were compared with published values for 30 pairs. The 6 pairs of solid elements, whose values rest on estimated surface energies, were 0.27 J/m² off (root mean square), but the 24 of a metal on a carbide, nitride or boride, mostly measured as liquid drops and then raised by 28% (the median by which the solid metals' calculated surface energies exceed their liquids' measured surface tensions), were 1.3 J/m² too high on average, and their differences hardly beat predicting none (1.15 against 1.26 J/m²). The work functions of 41 faces, nearly all of elements, were 0.31 eV off, and 0.11 eV too low on average. Works between other compounds, and the distance, are unchecked. About a fifth of the library was added after this comparison: most of its magnets, ordered alloys and semimetals, every crystal of over 24 atoms, and those with Pr, Nd or a noble gas.", "properties": {"work of separation": {"bar": "missed, with an error in a change of 1.18 J/m², against a bar of 0.45 and 1.44 for predicting no change", "least_change_taken_as_resolved": "1.45 J/m²"}, "contact potential": {"bar": "missed, with an error in a change of 0.41 eV, against a bar of 0.30 and 0.82 for predicting no change", "least_change_taken_as_resolved": "0.45 eV"}}}, "warnings": ["Only those faces of Nb₂₁S₈ that have small cells were tried, so it may have one of lower energy.", "Nothing tests how far the two crystals would react in time, or whether this interface could be grown. Other faces, endings or oxygen contents can give very different values."], "caution": "Some of these results are doubtful; see the notes after them.", "substrate": {"formula": "Nb21S8", "space_group": "I4/m", "lattice_lengths_A": [16.8, 16.8, 3.359], "face": "(110)", "cells_in_the_ending": 1, "outer_planes_before_relaxing": "Nb, Nb at 0.5 Å, Nb₂ at 1.4 Å, NbS at 2.0 Å", "on_the_relaxed_bare_face": "each element's outermost atom lies at a depth of 0.0 Å for S and 0.0 Å for Nb", "bare_work_function_eV": 3.72}, "film": {"formula": "TiN", "space_group": "Fm-3m", "lattice_lengths_A": [4.233, 4.233, 4.233], "face": "(100)", "cells_in_the_ending": 1, "outer_planes_before_relaxing": "TiN, TiN at 2.1 Å", "on_the_relaxed_bare_face": "each element's outermost atom lies at a depth of 0.0 Å for N and 0.2 Å for Ti", "note": "The lattice lengths are the unstrained crystal's, and the bare levels the strained film's.", "bare_work_function_eV": 2.88}, "fit": "9 cells of TiN(100) on 2 of Nb₂₁S₈(110), with [013] along [001], in 79.8 Å² and 166 atoms; the film is strained by +3.9% and −4.7% in the plane and +0.3% along its normal", "values": {"work_of_separation_J_per_m2": 2.4, "shortest_distance_across_A": 2.09, "contact_potential_eV": -0.84}, "standard_errors": {}, "definitions": {"work_of_separation_J_per_m2": "The energy to part the interface into two relaxed slabs, with the film still strained.", "shortest_distance_across_A": "The shortest distance between an atom of the substrate and one of the film.", "contact_potential_eV": "The film's work function less the substrate's, on the bare faces that join."}, "search": ["the learned potential PET-MAD, with D3's dispersion, relaxed 32 placings of 2 pairs of endings, and has a work of separation of 2.79 J/m² for this one", "Nb₂₁S₈ ends, before relaxing and in one cell of its face, in Nb, Nb at 0.5 Å, Nb₂ at 1.4 Å, NbS at 2.0 Å", "TiN ends, before relaxing and in one cell of its face, in TiN, TiN at 2.1 Å"], "other_endings": ["in the same DFT with Nb₂₁S₈ ending in Nb₂S, S at 0.6 Å, NbS at 1.4 Å, Nb₃ at 2.4 Å, which ranks 1.04 J/m² behind: contact potential −0.54 eV and work of separation 1.58 J/m², with a bare work function of 3.42 eV for Nb₂₁S₈ and N–Nb nearest across (its joined cell's furthest atom, of Nb, moved 0.44 Å)"], "bonding": "shortest distance across 2.09 Å (N–Nb, the film's atom first); contacts within 1.17 times their covalent radii and 0.7 Å of both atoms' shortest: N–Nb 8.8 per nm² at 2.09–2.61 Å, Ti–Nb 11.3 per nm² at 2.63–3.74 Å", "structure": {"cell_A": [[-6.718, 0.0, 0.0], [1.68, -11.88, 0.0], [0.0, 0.0, 38.4]], "symbols": "S Nb Nb S Nb S Nb Nb Nb S Nb S Nb Nb S Nb Nb Nb Nb S Nb Nb Nb Nb S Nb Nb Nb Nb S Nb Nb S Nb S Nb Nb Nb S Nb S Nb Nb S Nb Nb Nb Nb S Nb Nb Nb Nb S Nb Nb Nb Nb Ti N Ti N Ti N Ti N Ti N Ti N Ti N Ti N Ti N Ti N Ti N Ti N Ti N Ti N Ti N Ti N Ti N Ti N Ti N Ti N Ti N Ti N Ti N Ti N Ti N Ti N Ti N Ti N Ti N Ti N Ti N Ti N Ti N Ti N Ti N Ti N Ti N Ti N Ti N Ti N Ti N Ti N Ti N Ti N Ti N Ti N Ti N Ti N Ti N Ti N Ti N Ti N Ti N Ti N", "substrate_atoms": 58, "positions_from_the_learned_potential_A": [[-5.04, -1.01, 7.47], [0.0, -4.74, 7.87], [-5.03, -11.04, 8.02], [-5.04, -6.57, 8.27], [0.0, -2.26, 8.95], [0.0, -9.43, 8.95], [-5.04, -4.66, 9.94], [0.0, -11.87, 9.89], [-0.0, -7.24, 10.08], [-5.04, -2.37, 10.84], [-5.04, -9.69, 10.91], [0.0, -5.04, 11.85], [0.0, -1.01, 12.19], [-5.04, -6.79, 12.36], [0.0, -10.99, 12.33], [-5.04, -3.53, 13.04], [0.0, -8.8, 13.42], [0.01, -5.54, 14.41], [-5.07, -0.14, 14.57], [-5.03, -10.07, 14.87], [-0.05, -2.34, 15.09], [-4.99, -7.42, 15.5], [-5.01, -4.34, 16.33], [0.04, -9.51, 16.58], [-5.1, -1.69, 16.86], [1.64, -11.78, 17.17], [0.2, -6.06, 17.88], [-0.2, -2.82, 18.2], [-5.06, -8.23, 18.35], [-1.68, -1.01, 7.47], [-3.36, -4.74, 7.87], [-1.67, -11.04, 8.02], [-1.68, -6.57, 8.27], [-3.36, -2.26, 8.95], [-3.36, -9.43, 8.95], [-1.68, -4.66, 9.94], [-3.35, -11.87, 9.89], [-3.36, -7.24, 10.08], [-1.68, -2.37, 10.84], [-1.68, -9.69, 10.91], [-3.36, -5.04, 11.85], [-3.36, -1.01, 12.19], [-1.68, -6.79, 12.36], [-3.36, -10.99, 12.33], [-1.68, -3.53, 13.04], [-3.34, -8.81, 13.41], [-3.32, -5.56, 14.4], [-1.69, -0.13, 14.58], [-1.67, -10.07, 14.88], [-3.4, -2.39, 15.09], [-1.63, -7.44, 15.56], [-1.68, -4.33, 16.43], [-3.35, -9.5, 16.58], [-1.82, -1.67, 16.85], [-1.72, -11.73, 17.04], [-3.17, -6.36, 17.66], [-3.62, -3.15, 18.27], [-1.63, -8.63, 18.48], [-2.36, -6.86, 30.75], [-4.31, -6.19, 30.93], [-4.32, -6.2, 28.75], [-2.36, -6.86, 28.77], [-2.36, -6.86, 26.66], [-4.32, -6.2, 26.64], [-4.32, -6.19, 24.52], [-2.36, -6.85, 24.52], [-2.37, -6.84, 22.37], [-4.32, -6.19, 22.39], [-4.32, -6.17, 20.29], [-2.36, -6.88, 20.12], [-1.24, -9.5, 30.75], [-3.19, -8.83, 30.93], [-3.2, -8.84, 28.75], [-1.24, -9.5, 28.77], [-1.24, -9.5, 26.66], [-3.2, -8.84, 26.64], [-3.2, -8.84, 24.55], [-1.24, -9.5, 24.55], [-1.26, -9.51, 22.44], [-3.21, -8.85, 22.48], [-3.3, -8.93, 20.49], [-1.29, -9.49, 20.39], [-1.8, -0.26, 30.75], [-2.07, -11.47, 30.93], [-2.08, -11.48, 28.75], [-1.8, -0.26, 28.77], [-1.8, -0.26, 26.66], [-2.08, -11.48, 26.64], [-2.08, -11.49, 24.53], [-1.8, -0.26, 24.55], [-1.79, -0.24, 22.44], [-2.08, -11.48, 22.4], [-2.13, -11.49, 20.29], [-1.79, -0.23, 20.32], [-0.68, -2.9, 30.75], [-2.63, -2.23, 30.93], [-2.64, -2.24, 28.75], [-0.68, -2.9, 28.77], [-0.68, -2.9, 26.66], [-2.64, -2.24, 26.64], [-2.63, -2.24, 24.53], [-0.67, -2.9, 24.53], [-0.66, -2.91, 22.39], [-2.61, -2.24, 22.44], [-2.52, -2.09, 20.42], [-0.62, -2.87, 20.29], [0.44, -5.54, 30.75], [-1.51, -4.87, 30.93], [-1.52, -4.88, 28.75], [0.44, -5.54, 28.77], [0.44, -5.54, 26.66], [-1.52, -4.88, 26.64], [-1.52, -4.88, 24.51], [0.44, -5.54, 24.52], [0.43, -5.54, 22.38], [-1.52, -4.87, 22.35], [-1.56, -4.86, 20.16], [0.41, -5.56, 20.19], [-5.16, -8.18, 30.75], [-0.39, -7.51, 30.93], [-0.4, -7.52, 28.75], [-5.16, -8.18, 28.77], [-5.16, -8.18, 26.66], [-0.4, -7.52, 26.64], [-0.41, -7.51, 24.54], [-5.16, -8.18, 24.56], [-5.17, -8.17, 22.46], [-0.41, -7.52, 22.46], [-0.36, -7.47, 20.44], [-5.17, -8.19, 20.42], [-4.04, -10.82, 30.75], [0.73, -10.15, 30.93], [0.72, -10.16, 28.75], [-4.04, -10.82, 28.77], [-4.04, -10.82, 26.66], [0.72, -10.16, 26.64], [0.71, -10.17, 24.54], [-4.04, -10.82, 24.56], [-4.06, -10.86, 22.47], [0.71, -10.16, 22.41], [0.64, -10.23, 20.28], [-4.08, -10.83, 20.37], [-4.6, -1.58, 30.75], [-6.55, -0.92, 30.93], [-6.56, -0.92, 28.75], [-4.6, -1.58, 28.77], [-4.6, -1.58, 26.66], [-6.55, -0.92, 26.64], [-6.55, -0.92, 24.53], [-4.59, -1.58, 24.54], [-4.58, -1.58, 22.42], [-6.55, -0.93, 22.41], [-6.48, -0.86, 20.34], [-4.53, -1.57, 20.28], [-3.48, -4.22, 30.75], [-5.43, -3.55, 30.93], [-5.44, -3.56, 28.75], [-3.48, -4.22, 28.77], [-3.48, -4.22, 26.66], [-5.44, -3.56, 26.64], [-5.43, -3.56, 24.52], [-3.47, -4.22, 24.52], [-3.47, -4.23, 22.37], [-5.43, -3.56, 22.44], [-5.43, -3.6, 20.41], [-3.47, -4.15, 20.24]], "relaxed_positions_A": [[-5.04, -1.01, 7.47], [0.0, -4.74, 7.87], [-5.03, -11.04, 8.02], [-5.04, -6.57, 8.27], [0.0, -2.26, 8.95], [0.0, -9.43, 8.95], [-5.04, -4.66, 9.94], [0.0, -11.87, 9.89], [-0.0, -7.24, 10.08], [-5.04, -2.37, 10.84], [-5.04, -9.69, 10.91], [0.0, -5.04, 11.85], [0.0, -1.01, 12.19], [-5.04, -6.79, 12.36], [0.0, -10.99, 12.33], [-5.04, -3.53, 13.04], [-0.0, -8.8, 13.43], [0.01, -5.56, 14.42], [-5.05, -0.08, 14.56], [-5.02, -10.04, 14.87], [-0.03, -2.31, 15.1], [-5.0, -7.47, 15.55], [-5.06, -4.37, 16.24], [0.03, -9.7, 16.64], [-5.07, -1.84, 16.97], [1.73, -11.87, 17.24], [0.27, -5.88, 18.05], [-0.24, -2.91, 18.27], [-5.18, -8.18, 18.34], [-1.68, -1.01, 7.47], [-3.36, -4.74, 7.87], [-1.67, -11.04, 8.02], [-1.68, -6.57, 8.27], [-3.36, -2.26, 8.95], [-3.36, -9.43, 8.95], [-1.68, -4.66, 9.94], [-3.35, -11.87, 9.89], [-3.36, -7.24, 10.08], [-1.68, -2.37, 10.84], [-1.68, -9.69, 10.91], [-3.36, -5.04, 11.85], [-3.36, -1.01, 12.19], [-1.68, -6.79, 12.36], [-3.36, -10.99, 12.33], [-1.68, -3.53, 13.04], [-3.34, -8.81, 13.42], [-3.31, -5.59, 14.41], [-1.68, -0.1, 14.57], [-1.68, -10.05, 14.87], [-3.42, -2.34, 15.11], [-1.61, -7.49, 15.63], [-1.71, -4.35, 16.36], [-3.33, -9.63, 16.67], [-1.78, -1.74, 16.82], [-1.72, -11.87, 17.27], [-3.13, -6.37, 17.69], [-3.67, -3.43, 18.3], [-1.65, -8.67, 18.52], [-2.43, -6.85, 30.83], [-4.39, -6.19, 31.01], [-4.39, -6.19, 28.82], [-2.43, -6.85, 28.84], [-2.43, -6.85, 26.74], [-4.39, -6.19, 26.71], [-4.38, -6.17, 24.59], [-2.43, -6.85, 24.61], [-2.43, -6.84, 22.49], [-4.39, -6.19, 22.46], [-4.37, -6.16, 20.34], [-2.42, -6.87, 20.14], [-1.31, -9.49, 30.83], [-3.27, -8.83, 31.01], [-3.27, -8.83, 28.82], [-1.31, -9.49, 28.84], [-1.31, -9.49, 26.74], [-3.27, -8.83, 26.71], [-3.28, -8.84, 24.59], [-1.31, -9.49, 24.63], [-1.34, -9.51, 22.49], [-3.29, -8.83, 22.53], [-3.36, -8.94, 20.54], [-1.36, -9.49, 20.44], [-1.87, -0.25, 30.83], [-2.15, -11.47, 31.01], [-2.15, -11.47, 28.82], [-1.87, -0.25, 28.84], [-1.87, -0.25, 26.74], [-2.15, -11.47, 26.71], [-2.15, -11.48, 24.62], [-1.87, -0.25, 24.64], [-1.87, -0.22, 22.53], [-2.16, -11.47, 22.48], [-2.22, -11.48, 20.29], [-1.87, -0.22, 20.4], [-0.75, -2.89, 30.83], [-2.71, -2.23, 31.01], [-2.71, -2.23, 28.82], [-0.75, -2.89, 28.84], [-0.75, -2.89, 26.74], [-2.71, -2.23, 26.71], [-2.71, -2.22, 24.59], [-0.74, -2.89, 24.61], [-0.75, -2.9, 22.46], [-2.69, -2.22, 22.49], [-2.63, -2.08, 20.45], [-0.71, -2.87, 20.34], [0.37, -5.53, 30.83], [-1.59, -4.87, 31.01], [-1.59, -4.87, 28.82], [0.37, -5.53, 28.84], [0.37, -5.53, 26.74], [-1.59, -4.87, 26.71], [-1.59, -4.87, 24.58], [0.37, -5.53, 24.6], [0.37, -5.52, 22.45], [-1.58, -4.87, 22.44], [-1.63, -4.87, 20.35], [0.37, -5.53, 20.28], [-5.23, -8.17, 30.83], [-0.47, -7.51, 31.01], [-0.47, -7.51, 28.82], [-5.23, -8.17, 28.84], [-5.23, -8.17, 26.74], [-0.47, -7.51, 26.71], [-0.47, -7.5, 24.59], [-5.23, -8.17, 24.63], [-5.25, -8.18, 22.51], [-0.48, -7.51, 22.52], [-0.42, -7.45, 20.49], [-5.24, -8.19, 20.43], [-4.11, -10.81, 30.83], [0.65, -10.15, 31.01], [0.65, -10.15, 28.82], [-4.11, -10.81, 28.84], [-4.11, -10.81, 26.74], [0.65, -10.15, 26.71], [0.63, -10.17, 24.6], [-4.12, -10.81, 24.65], [-4.13, -10.83, 22.55], [0.63, -10.15, 22.48], [0.56, -10.24, 20.4], [-4.16, -10.83, 20.43], [-4.67, -1.57, 30.83], [-6.63, -0.91, 31.01], [-6.63, -0.91, 28.82], [-4.67, -1.57, 28.84], [-4.67, -1.57, 26.74], [-6.63, -0.91, 26.71], [-6.62, -0.9, 24.6], [-4.66, -1.57, 24.64], [-4.64, -1.57, 22.52], [-6.63, -0.92, 22.49], [-6.56, -0.86, 20.44], [-4.64, -1.55, 20.42], [-3.55, -4.21, 30.83], [-5.51, -3.55, 31.01], [-5.51, -3.55, 28.82], [-3.55, -4.21, 28.84], [-3.55, -4.21, 26.74], [-5.51, -3.55, 26.71], [-5.5, -3.56, 24.59], [-3.54, -4.21, 24.61], [-3.53, -4.22, 22.46], [-5.5, -3.55, 22.52], [-5.48, -3.55, 20.5], [-3.54, -4.15, 20.34]], "largest_force_eV_per_A": 0.071}, "notes_on_the_results": {"warnings": ["Alone, the slab of Nb₂₁S₈ has rearranged, moving an atom of S by 1.9 Å. Its bare levels are that slab's, and the work is measured against it."]}, "run_times": ["structure search with the learned potential PET-MAD and D3 (166 atoms): 252 s on 16 vCPUs (AMD EPYC).", "r²SCAN+rVV10 relaxation of a slab in our DFT code, 5 runs (58 to 166 atoms): 92 to 1,804 s each on 16 vCPUs (AMD EPYC, Intel Xeon).", "r²SCAN+rVV10 single point of a slab in our DFT code, 2 runs (166 atoms): 215 to 291 s each on 60 vCPUs (AMD EPYC).", "r²SCAN+rVV10 single point of a slab in our DFT code, 3 runs (58 to 108 atoms): 51 to 172 s each on 16 vCPUs (AMD EPYC)."]}